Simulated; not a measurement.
{"formula": "Nb2AlC", "space_group": "P6_3/mmc", "property": "relaxed structure and ground state", "method": {"name": "vdW-DF2", "program": "VASP 6.6.1", "in_general": "The crystal is relaxed with density functional theory in VASP, a plane-wave PAW code, using vdW-DF2, a nonlocal van der Waals functional, with spin. DFT starts from a learned potential's guess (PET-MAD or PET-OMat) where that lies near the starting structure, and from the starting structure too where the guess goes far. A few collinear magnetic orders are tried wherever a moment survives, and the relaxation keeps the starting symmetry unless such an order lowers it. All this is at 0 K, for perfectly ordered crystals, without zero-point energy, spin–orbit coupling or a Hubbard U. VASP gives the energies, forces and stresses, and our own optimiser moves the atoms and the cell, with the stress corrected for the finite cutoff."}, "structure": {"cell": {"a": 3.176, "c": 14.069}, "sites": [["Nb", "4f", "1/3", "2/3", 0.5903], ["Al", "2c", "1/3", "2/3", 0.25], ["C", "2a", 0, 0, 0]], "relaxed_in": "vdW-DF2", "starting_structure": "a calculated one from the Materials Project", "before_relaxation": {"space_group": "P6_3/mmc", "cell": {"a": 3.123, "c": 13.938}, "sites": [["Nb", "4f", "1/3", "2/3", 0.5897], ["Al", "2c", "1/3", "2/3", 0.25], ["C", "2a", 0, 0, 0]]}}, "values": {"volume_Å3_per_atom": 15.36, "density_g_per_cm3": 6.08, "formation_energy_eV_per_atom": -0.448, "band_gap_eV": 0.0, "magnetic_order": "none"}, "notes_on_the_results": {"notes": ["Relaxed Nb₂AlC: space group P6_3/mmc, 8 atoms in the primitive cell, 15.36 Å³ per atom, 6.08 g/cm³", "Neighbours: Nb has 3 C at 2.23 Å, 3 Al at 2.90 Å and 9 Nb (3 at 3.13 and 6 at 3.18 Å). Al has 6 Nb at 2.90 Å and 6 Al at 3.18 Å [anticuboctahedron]. C has 6 Nb at 2.23 Å [CNb₆ octahedron].", "Formation energy: −0.448 eV per atom, from bcc Nb (space group Im-3m), fcc Al (space group Fm-3m) and graphite (space group P6_3/mmc).", "Magnetism: no moments. No lower state came from starting with parallel spins.", "Band gap (vdW-DF2): none, so it is a metal. The density of states at the Fermi level, averaged over about 0.1 eV, is 0.46 per eV per atom."]}, "run_times": {"this_calculation": ["VASP, vdW-DF2 single point, 4 runs (8 atoms): from 36 s (72 k-points, spin-polarised, light settings) to 2.0 min (300 k-points, light settings) on 16 vCPUs, summing to 4.3 min.", "The learned potential PET-OMat, finite-difference Hessian to precondition DFT's relaxation, 2 runs (8 atoms): 11 to 12 s each on 4 vCPUs (AMD EPYC).", "VASP, vdW-DF2 relaxation, 2 runs (8 atoms, 4 steps): 2.0 min (300 k-points) and 6.2 min (441 k-points) on 16 vCPUs.", "VASP, vdW-DF2 single point with band energies (8 atoms, 432 k-points, bands at 114 k-points): 2.2 min on 16 vCPUs (AMD EPYC).", "Together these used 4.0 vCPU-hours."]}}